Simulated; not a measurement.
{"formula": "LiLaPaN3", "space_group": "Cmcm", "property": "refractive index and optical absorption", "method": {"name": "r²SCAN by independent particles, moved to HSE06's gap, without excitons, local fields, phonons or spin–orbit coupling", "program": "dft", "known_error": "In our tests on 54 crystals with direct gaps over 1.2 eV, it missed the refractive index measured below the gap by 3% on average, while Abbe numbers were about a quarter too high, and absorption near the edge was often only half the measured."}, "notes": ["The onsets share the error of HSE06's gap. In our three tests on gaps that end in an empty f level, HSE06 without spin–orbit coupling lay 0 to 1.1 eV above the measured optical gap.", "Coordinates of k are in the reciprocal axes of the conventional cell.", "The remaining notes are on the crystal's structure and ground state.", "Few compounds of Pa have been made, so a missing competing phase is likelier than usual.", "The gap in r²SCAN is typically 20 to 30% too narrow, by our tests.", "With spin–orbit coupling a gap in r²SCAN is usually too narrow, so it needn't be nearer the real one than the gap without."], "caution": "Some of these results are doubtful; see the notes after them.", "structure": {"cell": {"a": 3.547, "b": 11.116, "c": 8.757}, "sites": [["Li", "4c", 0, 0.4727, 0.25], ["La", "4c", 0, 0.7376, 0.25], ["Pa", "4a", 0, 0, 0], ["N", "4c", 0, 0.0771, 0.25], ["N", "8f", 0, 0.3799, 0.0642]], "relaxed_in": "r²SCAN", "starting_structure": "a calculated one from the Alexandria database"}, "values": {"refractive_index_at_long_wavelengths": 2.69, "electronic_permittivity": 7.22, "refractive_index_at_589_nm": 2.88, "refractive_index_at_589_nm_by_polarisation": {"along a": 3.06, "along b": 2.84, "along c": 2.72}, "birefringence_at_long_wavelengths": 0.264, "birefringence_at_589_nm": 0.341, "abbe_number": null, "onset_of_direct_absorption_at_1_per_μm_eV": 2.62, "onset_above_band_gap_eV": 0.5, "onset_of_direct_absorption_at_10_per_μm_eV": 3.31, "direct_absorption_at_589_nm_per_μm": 0, "efficiency_of_an_ideal_solar_cell_0.5_μm_thick_by_direct_absorption_percent": 7.7}, "ground_state": {"method": "r²SCAN", "program": "dft", "energy_above_hull_meV_per_atom": 38, "magnetic_order": "none"}, "notes_on_the_results": {"notes": ["Every transition is moved up by 0.67 eV, which makes the least direct gap 2.59 eV, as in HSE06. The band gap in HSE06 is 2.12 eV, and without phonons nothing is absorbed between the two.", "The transition across r²SCAN's least direct gap, at a point near k = (0, 0.86, 0), is weak: its Kane energy 2|p|²/m is 0.39 eV, as a mean over polarisations (1.2 along a, 0.00 along b and 0.00 along c). The first transition at that point whose mean Kane energy is 1 eV or more lies 1.80 eV higher.", "Some polarisation reaches 1 per μm at 2.59 eV, and at 3.05 eV all of them do, a spread of 0.46 eV. By axis, it is first reached at 2.59 eV along a, 3.05 eV along b and 3.00 eV along c.", "Up to 10 eV, the mean ε₂, smoothed by 0.1 eV, has a peak of 10 at 4.7 eV.", "The mean index rises by 0.2087 from 656 to 486 nm, for an Abbe number of 9.0, which doesn't count, since the crystal absorbs at or near those wavelengths.", "Sunlight (AM1.5G) offers 12.1 mA/cm² above the band gap of 2.12 eV, of which a film 500 nm thick on a mirror, with no reflection at its front, absorbs 4.6 by direct transitions. With only the radiative loss of a perfect absorber with that gap, a film's efficiency would be 7.7%. With so indirect a gap a real film also absorbs with a phonon's help, as silicon does, and could be far more efficient.", "If p, d or f levels of Pa form a band edge, spin–orbit coupling mixes them, which can brighten a weak or forbidden transition, though not one that parity forbids, and can shrink the spread between polarisations. r²SCAN misplaces the f levels of La and Pa, so the transitions from or to them are unreliable.", "Spin–orbit coupling, which is left out, narrows the least direct gap by 0.28 eV, and may move the onsets by as much. A solar cell's efficiency could be far from this one."]}, "run_times": {"this_property": ["HSE06 single point with band energies (12 atoms, 96 k-points, bands at 1 k-point): 1.9 min on 16 vCPUs (Intel Xeon).", "r²SCAN single point with independent-particle optics (12 atoms, 96 k-points, 128 bands, k·p interpolation between the k-points): 50 s on 4 vCPUs (Intel Xeon).", "r²SCAN single point with independent-particle optics (12 atoms, 96 k-points, 1 k-point for the optics, 66 empty bands): 15 s on 4 vCPUs (Intel Xeon).", "Together these used 35 vCPU-minutes."]}}